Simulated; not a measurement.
{"formula": "Fr2TlCeF6", "space_group": "Fm-3m", "property": "magnetic ordering temperature, exchange couplings and magnons", "method": {"name": "r²SCAN+U (U = 1 eV on Ce) fit to collinear orders' energies, with a classical Monte Carlo", "program": "The DFT code and UppASD 6.0.2", "known_error": "Our tests had too few crystals with such spins to give its error."}, "notes": ["These values belong to the calculated collinear order, which may well not be the real one, and another order would have others.", "The couplings are from the energies of collinear orders, with the relaxed crystal held. 8 runs were made, in cells of up to 40 atoms. The k-meshes have 12 to 36 points.", "The remaining notes are on the crystal's structure and ground state.", "Nearly all the compounds of Fr from which the hull is built are copies of like elements' compounds, so a missing competing phase is likelier than usual.", "In our tests on UO₂, CeO₂ and CeF₃, the gap in r²SCAN+U was about 1 to 3 eV too narrow (against the measured gaps in Chen and Kaltsoyannis, J. Phys. Chem. C 126, 11426, 2022; Lukens et al., Chemical Science, 2023; and Itoh et al., Journal of Luminescence, 2009).", "With spin–orbit coupling a gap in r²SCAN+U is usually too narrow, so it needn't be nearer the real one than the gap without.", "r²SCAN+U can choose the wrong magnetic order, or give one to a crystal that really has none."], "caution": "Some of these results are doubtful; see the notes after them.", "structure": {"cell": {"a": 9.914}, "sites": [["Fr", "8c", 0.25, 0.25, 0.25], ["Tl", "4a", 0, 0, 0], ["Ce", "4b", 0.5, 0.5, 0.5], ["F", "24e", 0.2692, 0, 0]], "relaxed_in": "r²SCAN+U (U = 1 eV on Ce)", "starting_structure": "a guess, made by putting other elements into another crystal's structure, with its cell estimated from like compounds, by learned potentials and a fit to DFT's volumes"}, "values": {"curie_temperature_K": null}, "ground_state": {"method": "r²SCAN+U", "program": "dft", "energy_above_hull_meV_per_atom": 17, "magnetic_order": "ferromagnetic", "kind_of_order_is_decided_in_this_method": false}, "notes_on_the_results": {"notes": ["The fit is too poor for any of the figures below to be given as a value. Such a misfit comes from couplings of more than two spins, from orbitals that are filled differently in different orders, or from longer couplings than could be fitted.", "They are fitted to E = −Σ J e·e over pairs of unit vectors, so a positive J favours parallel spins. There is 1 coupling, out to 7.0 Å, which takes in those of longer bonds. The fit misses the energies by 0.00 meV per spin, where those energies span 0.01 meV per spin. The spins are Ce 1.0 μB, by the orders' net moments. Spin–orbit coupling is left out, and the functional describes the f moments of Ce badly, so what follows may be far from the truth.", "No coupling reaches 0.01 meV, so its spins are as good as free, and there are no values.", "The remaining notes are on the crystal's structure and ground state.", "The magnetic order is undecided, since the lowest states are too close to rank with confidence. The spins lie 7.0 Å or more apart and hardly couple, so they would be paramagnetic at all but the lowest temperatures."]}, "run_times": {"this_property": ["r²SCAN+U single point, 4 runs (20 atoms, spin-polarised): from 49 s (25 k-points) to 2.6 min (36 k-points) on 4 vCPUs (Intel Xeon), summing to 6.1 min.", "r²SCAN+U single point, 4 runs (40 atoms, spin-polarised): from 59 s to 72 s (both of those: 16 k-points) on 16 vCPUs (Intel Xeon), summing to 4.3 min.", "Together these used 93 vCPU-minutes."]}}